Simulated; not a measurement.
{"formula": "LiEuYSe3", "space_group": "C2/m", "property": "relaxed structure and formation energy", "method": {"name": "r²SCAN", "program": "dft", "known_error": "On compounds other than oxides and halides in our tests, it missed measured formation enthalpies by 0.06 eV per atom and volumes by 1.6% on average. Its competing phases and elements may have used any of our builds. Put on one zero, their energies agreed within 0.13 meV per atom in nine of ten, but about one magnetic run in fifty ended in another state."}, "notes": ["A learned potential took the relaxation's first steps, and DFT finished it. No distortion of lower symmetry was looked for, except any that an order of spins or orbitals brings, so the crystal may be unstable against one.", "The hull is built from a list of measured and predicted phases of these elements, in the same method. Most of those were relaxed by a learned potential and then loosely by DFT, which in a few left the potential's cell as it was.", "In our tests the cohesive energies of 22 transition metals missed by 0.4 eV per atom on average, and a compound carries its elements' errors in proportion.", "A label such as Se1 counts that element's sites, in the structure's order.", "Our list of phases has no other structure of this formula, so none was compared.", "r²SCAN can make the volume of a compound of divalent Eu 5% too small.", "r²SCAN can choose the wrong magnetic order in a metal."], "caution": "Some of these results are doubtful; see the notes after them.", "structure": {"cell": {"a": 17.626, "b": 4.082, "c": 8.558, "beta": 104.2}, "sites": [["Li", "4i", 0.0026, 0, 0.6992], ["Eu", "4i", 0.366, 0, 0.9339], ["Y", "4i", 0.3337, 0, 0.4103], ["Se", "2a", 0, 0, 0], ["Se", "2d", 0, 0.5, 0.5], ["Se", "4i", 0.1668, 0, 0.3538], ["Se", "4i", 0.1766, 0, 0.8235]], "relaxed_in": "r²SCAN", "before_relaxation": {"source": "a calculated one from the Open Quantum Materials Database", "space_group": "C2/m", "cell": {"a": 17.619, "b": 4.074, "c": 8.539, "beta": 104.3}, "sites": [["Li", "4i", 0.0061, 0, 0.7014], ["Eu", "4i", 0.3677, 0, 0.9353], ["Y", "4i", 0.3335, 0, 0.4108], ["Se", "2a", 0, 0, 0], ["Se", "2d", 0, 0.5, 0.5], ["Se", "4i", 0.1661, 0, 0.3508], ["Se", "4i", 0.1768, 0, 0.8251]]}}, "values": {"formation_energy_eV_per_atom": -2.069, "energy_above_hull_meV_per_atom": 16, "cohesive_energy_eV_per_atom": 4.65, "band_gap_eV": 0.0, "states_at_fermi_level_per_eV_per_atom": 0.19, "unenhanced_sommerfeld_coefficient_mJ_per_K2_per_mol_of_atoms": 0.45, "density_g_per_cm3": 5.39, "volume_Å3_per_atom": 24.87, "magnetic_order": "antiferromagnetic", "kind_of_order_is_decided_in_this_method": false, "net_moment_μB_per_formula_unit": 0.0, "dimensions_of_bonding": 3, "is_polar": false, "nearest_neighbours_Å": {"Li–Se": 2.59, "Y–Se": 2.83, "Eu–Se": 3.07}, "neighbours": {"Li": "5 Se at 2.59 to 2.99 Å [distorted LiSe₅ trigonal bipyramid]", "Eu": "7 Se at 3.07 to 3.24 Å", "Y": "6 Se at 2.83 to 2.87 Å [YSe₆ octahedron, angles 86 to 94°]", "Se1": "2 Li at 2.59 Å (180° apart) and 4 Eu at 3.07 Å", "Se2": "4 Li at 2.65 Å and 2 Y at 2.84 Å", "Se3": "3 Y (1 at 2.86 and 2 at 2.87 Å), 1 Li at 2.91 Å and 2 Eu at 3.14 Å", "Se4": "2 Y at 2.83 Å, 1 Li at 2.99 Å and 3 Eu (2 at 3.13 and 1 at 3.24 Å)"}, "shortest_distances_of_other_pairs_Å": {"Li–Li": 3.39, "Li–Y": 3.83, "Li–Eu": 3.98}, "lowest_mixture_of_other_formulas": [{"formula": "LiYSe2", "space_group": "R-3m", "share_of_atoms": 0.667, "formation_energy_eV_per_atom": -1.961, "structure_is_from": "the Materials Project"}, {"formula": "EuSe", "space_group": "Fm-3m", "share_of_atoms": 0.333, "formation_energy_eV_per_atom": -2.331, "structure_is_from": "the Materials Project"}], "energy_above_that_mixture_meV_per_atom": 16}, "notes_on_the_results": {"notes": ["The states at the Fermi level are averaged over about 0.1 eV. Its bands overlap so little that this average may be what gives it most of them, so they and the Sommerfeld coefficient are only rough.", "Through its 5 Se, Li shares edges with 1 Li, 4 Eu and 4 Y, and corners with 5 Li (Li–Se–Li 101 to 180°), 1 Eu and 1 Y. Through its 7 Se, Eu shares faces with 2 Eu, edges with 4 Li, 3 Eu and 4 Y, and corners with 1 Li, 2 Eu and 4 Y. Through its 6 Se, Y shares edges with 4 Li, 4 Eu and 4 Y, and corners with 1 Li, 4 Eu and 1 Y (Y–Se–Y 180°).", "The formation energy is relative to bcc Li, distorted bcc Eu (antiferromagnetic in r²SCAN), hcp Y (ferromagnetic in r²SCAN, unlike the real metal; the moments lower that metal by about 40 meV per Y atom) and trigonal Se.", "The magnetic order is undecided, since the lowest states are too close to rank with confidence.", "Any gap is under 0.05 eV, as the valence and conduction bands touch or nearly do. r²SCAN puts europium's filled 4f states too high, which often closes a gap. In that functional the crystal's electrons nearly fill whole bands, so the real one may well be a semiconductor."]}, "run_times": {"relaxation_and_ground_state": ["The learned potential PET-OMat, first guess at the structure, which DFT may not use (12 atoms): 14 s on 4 vCPUs (AMD EPYC).", "r²SCAN single point (12 atoms, 36 k-points, spin-polarised): 31 s on 4 vCPUs (Intel Xeon).", "r²SCAN single point, 14 runs (spin-polarised): from 22 s (12 atoms, 160 k-points, light settings) to 94 s (24 atoms, 96 k-points, light settings) on 16 vCPUs, summing to 11 min.", "r²SCAN relaxation (12 atoms, 135 k-points, spin-polarised, 6 steps): 45 s on 16 vCPUs (Intel Xeon).", "r²SCAN single point with band energies, 3 runs (24 atoms, 144 k-points, spin-polarised): from 91 s (bands at 11 k-points) to 2.0 min (bands at 137 k-points) on 16 vCPUs (Intel Xeon), summing to 5.3 min.", "Together these used 4.5 vCPU-hours."]}}